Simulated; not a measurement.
{"material": "amorphous SiO₂/largely crystalline HfO₂ with an oxide layer of 50% Gd and 50% Sm", "family": "dipole layers between amorphous silica and largely crystalline hafnia", "design": {"dopant": "Sm", "codopant": "Gd", "share": 50}, "added_cations_1e14_per_cm2": {"Gd": 3.63, "Sm": 3.63}, "method": "Learned potentials made this structure. NEP89 quenched the two films, and PET-MAD relaxed them, and then, with every mass set to 25 u, melted the middle of the stack at 5000 K, held it at 3200 K for 4.5 ps, cooled it to 1400 K in 9 ps and then to 100 K, and relaxed it. r²SCAN in VASP at 420 eV (PAW, Γ point, dipole correction) then relaxed it for up to 12 steps, towards 0.12 eV/Å. Atoms tagged 0 stayed where the potentials put them, and those tagged 2 moved as one body. A threshold shift is the vacuum step of a blank, which is the same stack with a layer of HfO₂, less this stack's. The learned potential is poor for open 4f shells, so it melted Y in place of Gd, and only the DFT relaxation tells the two apart. There Gd is trivalent, with its 4f electrons held in the core, so their levels are left out of the gap. The learned potential is poor for open 4f shells, so it melted Y in place of Sm, and only the DFT relaxation tells the two apart. There Sm is trivalent, with its 4f electrons held in the core, so their levels are left out of the gap. Our DFT code has no PAW file of Eu, Gd or Yb with 4f in the core, so VASP calculated these cells. The undoped ones are our DFT code's.", "check_against_measurements": "This method missed its check: for six elements, differences between mean shifts were 0.32 V off, where 0.25 was allowed and predicting no change gives 0.44. That supports a large change's direction, and not its size. The other quantities are unchecked. Measured with Gd alone, in other stacks: about −0.35 V from a cap of unknown dose, though +0.11 V without the gate's silicon overlayer (Caraveo-Frescas et al., Applied Physics Letters, 2012). No measured shift was compared for Sm.", "limits": "There is no silicon channel, gate metal or fixed charge, and the layer was put at the interface by hand. The potentials have no explicit long-range electrostatics. PET-MAD's energies favour large dipoles more than r²SCAN's do, so it probably exaggerates differences between layers. The slab's free faces can set its gap. The melt's height is fixed by an assumed volume for each oxide, which the added thickness mostly repeats.", "note": "This is one small glass. Its step scatters from glass to glass by 0.6 to 1.2 V, depending on the layer, so only the mean of many is a prediction. A state's shares are of its weight inside VASP's PAW spheres, and another division would give other shares.", "caution": "Some of these results are doubtful; see the notes after them.", "zero_of_the_shifts": "The blank only adds HfO₂ to HfO₂, which should shift nothing, yet its vacuum step lies 0.26 ± 0.05 V from that of the stack with no layer, for an unknown cause. So the zero of these shifts is unsure by about that much, and those from the blank were mostly more negative than the measured ones.", "threshold_shift_of_all_cells_V": {"mean": -0.564, "standard_error": 0.083, "cells": 127, "mean_from_the_stack_with_no_layer": -0.296}, "r2SCAN": {"vacuum_step_hafnia_less_silica_eV": -0.543, "slab_gap_eV": 3.968, "highest_filled_state_shares": {"O": 0.91, "Si": 0.0, "Hf": 0.09, "Gd": 0.0, "Sm": 0.0}, "lowest_empty_state_shares": {"O": 0.26, "Si": 0.03, "Hf": 0.25, "Gd": 0.1, "Sm": 0.36}, "threshold_shift_V": -0.547, "largest_force_left_eV_per_angstrom": 0.315, "dopants": {"Gd": {"effective_coordination_number": 5.19, "oxygen_bond_angstrom": 2.278, "share_of_its_oxygens_on_Si": 0.45, "share_of_its_oxygens_on_Hf": 0.55}, "Sm": {"effective_coordination_number": 4.84, "oxygen_bond_angstrom": 2.277, "share_of_its_oxygens_on_Si": 0.47, "share_of_its_oxygens_on_Hf": 0.59}}, "Si_O_Si_bridges": 41, "oxygens_on_one_Si": 14, "O_O_bonds": 0}, "structure_from_the_learned_potentials": {"cell_angstrom": [10.5, 10.5, 29.0], "elements": "O O O Si O O Si Si O O O O O O Si O O Si Si O O O Si O O Si Si Si Si O O O Si Si O O O O O O O O O Si O Si O O O O O O Si Si Si O Si O Si O Si O O Si O Si Si O O O O O O O Hf Hf O O O Hf O O O Hf O Hf Hf O O O O Hf O Hf O O Hf O Hf O Hf O O Hf O Hf O O O O O O Hf O O O O Hf Hf Hf O O O O O Hf O Hf O O O Hf Hf Hf O O Hf O Hf O O O O O O O Gd O Gd O O Sm O O O O Sm O Gd O Sm Gd O Sm", "tags": "01010100010011000111100111110000001010000111001100110011100000001111001121211112211112222111111121111222212212222111221122211112121121122122112111111111111111111111", "positions_angstrom": [[1.491, 1.993, 8.63], [3.602, 5.378, 11.295], [9.067, 2.102, 5.125], [5.371, 10.24, 13.635], [9.126, 8.83, 7.282], [6.448, 0.701, 14.411], [10.117, 4.784, 8.006], [3.852, 3.66, 6.294], [1.049, 8.034, 7.349], [4.899, 8.603, 10.079], [8.272, 7.332, 5.282], [5.706, 0.946, 7.852], [7.447, 1.965, 9.733], [0.245, 10.291, 8.411], [5.2, 6.271, 6.908], [8.322, 10.027, 5.087], [3.523, 3.583, 7.854], [0.544, 0.981, 9.454], [3.858, 3.775, 11.671], [1.003, 6.13, 11.345], [7.267, 7.83, 10.996], [2.605, 4.09, 5.381], [10.39, 8.672, 8.285], [0.871, 0.03, 10.81], [9.897, 5.036, 9.618], [8.57, 1.769, 10.918], [6.316, 9.087, 10.697], [0.603, 4.662, 10.744], [1.323, 4.971, 5.756], [8.034, 4.657, 5.478], [4.728, 7.453, 5.902], [4.507, 6.543, 8.356], [7.152, 0.854, 8.603], [3.943, 8.838, 6.198], [2.617, 7.447, 9.868], [4.949, 4.838, 6.204], [1.74, 4.197, 9.773], [9.481, 3.463, 7.302], [6.614, 1.457, 5.406], [8.233, 0.871, 7.384], [0.058, 4.29, 5.016], [6.992, 9.977, 9.486], [3.317, 8.696, 18.226], [3.914, 7.901, 9.026], [1.112, 4.947, 7.384], [1.286, 8.006, 5.736], [9.95, 2.043, 10.041], [3.707, 2.785, 10.317], [4.82, 10.1, 5.771], [6.773, 6.34, 7.169], [10.41, 3.927, 11.949], [10.014, 8.38, 9.846], [9.26, 3.594, 5.685], [5.319, 1.043, 6.261], [2.675, 3.059, 9.11], [0.456, 1.181, 17.486], [0.402, 0.918, 15.858], [9.29, 6.03, 7.367], [9.034, 8.709, 5.658], [0.013, 8.662, 5.008], [8.076, 6.075, 6.285], [2.578, 8.879, 5.348], [1.52, 6.485, 5.259], [8.101, 0.973, 5.761], [5.994, 9.806, 12.169], [2.605, 6.66, 11.306], [10.048, 9.615, 11.108], [2.833, 7.656, 12.506], [3.565, 8.89, 7.777], [4.25, 2.17, 5.865], [0.583, 5.197, 15.107], [8.807, 0.148, 11.239], [7.032, 5.224, 23.285], [5.787, 6.429, 16.345], [4.32, 5.462, 23.385], [4.843, 9.346, 19.567], [2.385, 3.706, 20.052], [8.783, 10.409, 18.652], [5.378, 3.236, 20.058], [4.437, 1.559, 23.425], [8.344, 0.11, 23.427], [5.904, 7.961, 18.467], [7.933, 3.796, 20.306], [9.685, 8.91, 19.656], [0.747, 5.765, 17.802], [7.102, 7.152, 22.599], [1.538, 3.418, 21.816], [5.399, 7.174, 23.818], [0.118, 3.342, 23.404], [6.083, 0.307, 19.967], [1.004, 9.997, 19.898], [0.783, 7.023, 16.08], [9.528, 0.114, 15.448], [1.869, 10.331, 18.137], [8.43, 1.171, 21.09], [3.531, 5.914, 18.156], [9.695, 8.932, 23.22], [2.841, 6.446, 20.531], [3.958, 4.683, 19.7], [3.88, 0.398, 13.463], [8.638, 2.056, 19.325], [8.161, 7.91, 23.992], [8.447, 6.034, 21.454], [9.31, 4.961, 22.979], [5.828, 1.808, 21.992], [5.164, 1.854, 18.61], [2.851, 1.968, 22.343], [5.031, 5.249, 21.57], [4.6, 3.274, 15.028], [2.466, 4.874, 22.822], [3.115, 10.351, 23.584], [8.62, 8.865, 21.51], [6.522, 3.73, 21.837], [9.25, 7.085, 16.085], [3.531, 9.392, 21.2], [5.342, 10.334, 17.361], [10.394, 6.621, 23.465], [4.31, 8.788, 23.054], [7.581, 6.951, 17.292], [4.917, 8.332, 16.628], [4.768, 3.509, 23.9], [5.628, 10.369, 23.545], [8.155, 3.149, 22.883], [7.215, 8.651, 16.095], [0.347, 7.124, 20.143], [9.311, 5.395, 19.672], [3.486, 0.687, 19.023], [9.522, 1.653, 22.762], [1.886, 0.153, 15.694], [0.343, 0.204, 23.372], [8.584, 7.37, 19.005], [9.767, 4.511, 13.746], [6.964, 10.469, 21.919], [1.996, 7.063, 18.831], [9.993, 3.439, 18.897], [3.014, 7.202, 23.28], [1.824, 0.072, 21.851], [2.972, 7.373, 15.87], [1.43, 6.679, 22.073], [5.935, 8.623, 21.652], [0.496, 1.688, 21.303], [0.13, 4.903, 21.351], [0.972, 8.648, 22.188], [7.159, 2.051, 17.944], [8.352, 5.145, 17.8], [8.179, 2.56, 12.24], [6.596, 2.879, 13.792], [9.871, 8.589, 12.306], [10.027, 4.01, 16.808], [0.614, 8.332, 14.637], [2.648, 3.353, 12.665], [2.668, 8.928, 14.135], [4.937, 8.976, 14.634], [0.624, 2.394, 15.168], [8.88, 6.183, 13.27], [0.774, 8.512, 17.751], [9.0, 8.495, 14.417], [5.317, 3.556, 12.274], [7.484, 0.198, 16.682], [4.264, 3.458, 17.837], [2.9, 2.154, 14.344], [9.022, 6.788, 11.219], [8.482, 3.71, 14.981], [4.185, 5.008, 16.274]]}, "structure_after_r2SCAN": {"cell_angstrom": [10.5, 10.5, 29.0], "elements": "O O O Si O O Si Si O O O O O O Si O O Si Si O O O Si O O Si Si Si Si O O O Si Si O O O O O O O O O Si O Si O O O O O O Si Si Si O Si O Si O Si O O Si O Si Si O O O O O O O Hf Hf O O O Hf O O O Hf O Hf Hf O O O O Hf O Hf O O Hf O Hf O Hf O O Hf O Hf O O O O O O Hf O O O O Hf Hf Hf O O O O O Hf O Hf O O O Hf Hf Hf O O Hf O Hf O O O O O O O Gd O Gd O O Sm O O O O Sm O Gd O Sm Gd O Sm", "tags": "01010100010011000111100111110000001010000111001100110011100000001111001121211112211112222111111121111222212212222111221122211112121121122122112111111111111111111111", "positions_angstrom": [[1.491, 1.993, 8.63], [3.682, 5.183, 11.233], [9.067, 2.102, 5.125], [5.514, 9.819, 13.666], [9.126, 8.83, 7.282], [6.626, 0.227, 14.443], [10.117, 4.784, 8.006], [3.852, 3.66, 6.294], [1.049, 8.034, 7.349], [4.859, 8.642, 10.036], [8.272, 7.332, 5.282], [5.706, 0.946, 7.852], [7.424, 1.946, 9.77], [0.292, 10.273, 8.376], [5.2, 6.271, 6.908], [8.322, 10.027, 5.087], [3.523, 3.583, 7.854], [0.558, 0.949, 9.435], [3.987, 3.594, 11.644], [1.08, 6.025, 11.353], [7.231, 7.677, 10.754], [2.605, 4.09, 5.381], [10.39, 8.672, 8.285], [0.847, -0.001, 10.807], [9.949, 4.958, 9.627], [8.605, 1.746, 10.897], [6.328, 8.995, 10.613], [0.692, 4.568, 10.736], [1.323, 4.971, 5.756], [8.034, 4.657, 5.478], [4.728, 7.453, 5.902], [4.507, 6.543, 8.356], [7.152, 0.854, 8.603], [3.943, 8.838, 6.198], [2.622, 7.331, 9.834], [4.949, 4.838, 6.204], [1.824, 4.183, 9.731], [9.481, 3.463, 7.302], [6.614, 1.457, 5.406], [8.233, 0.871, 7.384], [0.058, 4.29, 5.016], [7.015, 9.958, 9.46], [3.471, 8.02, 18.176], [3.891, 7.888, 9.016], [1.112, 4.947, 7.384], [1.286, 8.006, 5.736], [9.926, 1.991, 9.953], [3.758, 2.64, 10.27], [4.82, 10.1, 5.771], [6.773, 6.34, 7.169], [10.623, 3.699, 11.899], [10.012, 8.374, 9.83], [9.26, 3.594, 5.685], [5.319, 1.043, 6.261], [2.715, 3.005, 9.103], [0.425, 0.459, 17.712], [0.46, 0.298, 16.076], [9.29, 6.03, 7.367], [9.034, 8.709, 5.658], [0.013, 8.662, 5.008], [8.076, 6.075, 6.285], [2.578, 8.879, 5.348], [1.52, 6.485, 5.259], [8.101, 0.973, 5.761], [6.097, 9.581, 12.141], [2.695, 6.479, 11.24], [10.025, 9.57, 11.116], [3.077, 7.456, 12.406], [3.565, 8.89, 7.777], [4.25, 2.17, 5.865], [0.518, 4.634, 14.84], [8.805, 0.133, 11.246], [7.176, 4.448, 23.229], [5.903, 5.821, 16.269], [4.464, 4.685, 23.329], [4.959, 8.624, 19.551], [2.555, 2.956, 20.027], [8.926, 9.57, 18.66], [5.564, 2.508, 20.03], [4.58, 0.782, 23.368], [8.488, -0.667, 23.371], [6.072, 7.329, 18.404], [8.168, 2.974, 20.287], [9.846, 8.098, 19.641], [1.278, 5.003, 17.453], [7.245, 6.375, 22.542], [1.682, 2.641, 21.76], [5.542, 6.398, 23.762], [0.262, 2.565, 23.348], [6.196, -0.447, 19.94], [1.17, 9.193, 19.876], [0.891, 6.396, 15.971], [9.64, -0.489, 15.524], [2.03, 9.611, 18.141], [8.578, 0.395, 21.036], [3.905, 5.328, 18.264], [9.838, 8.155, 23.164], [2.946, 5.674, 20.489], [4.126, 3.942, 19.689], [4.019, -0.006, 13.556], [9.032, 1.284, 19.307], [8.304, 7.133, 23.935], [8.591, 5.258, 21.398], [9.454, 4.184, 22.923], [5.971, 1.031, 21.935], [5.336, 1.153, 18.61], [2.994, 1.191, 22.287], [5.174, 4.472, 21.514], [4.663, 2.724, 14.956], [2.61, 4.097, 22.766], [3.259, 9.574, 23.528], [8.763, 8.088, 21.454], [6.666, 2.953, 21.781], [9.372, 6.398, 16.113], [3.664, 8.628, 21.162], [5.466, 9.705, 17.312], [10.537, 5.844, 23.408], [4.453, 8.012, 22.998], [7.683, 6.274, 17.305], [5.133, 7.748, 16.569], [4.911, 2.732, 23.843], [5.772, 9.592, 23.489], [8.299, 2.372, 22.827], [7.309, 7.988, 16.11], [0.504, 6.298, 19.985], [9.386, 4.603, 19.659], [3.642, -0.024, 19.013], [9.665, 0.877, 22.705], [1.94, -0.465, 15.944], [0.486, -0.573, 23.316], [8.691, 6.624, 19.004], [9.563, 4.14, 13.526], [7.108, 9.692, 21.863], [2.205, 6.324, 18.739], [10.174, 2.868, 18.79], [3.157, 6.425, 23.224], [1.967, -0.705, 21.795], [3.125, 6.765, 15.798], [1.574, 5.902, 22.017], [6.079, 7.846, 21.595], [0.604, 0.936, 21.202], [0.273, 4.135, 21.317], [1.116, 7.871, 22.131], [7.413, 1.332, 18.082], [8.393, 4.464, 17.786], [8.359, 2.59, 12.242], [6.57, 2.437, 13.847], [9.818, 8.495, 12.266], [10.059, 3.466, 16.635], [0.698, 7.716, 14.543], [2.816, 3.126, 12.655], [2.785, 8.483, 14.218], [5.149, 8.492, 14.593], [0.662, 1.763, 15.381], [8.811, 5.893, 13.099], [0.949, 7.753, 17.675], [9.011, 7.943, 14.42], [5.465, 3.389, 12.217], [7.663, -0.452, 16.773], [4.418, 2.746, 17.824], [2.845, 1.751, 14.283], [8.998, 6.674, 11.082], [8.426, 3.319, 14.901], [4.146, 4.493, 16.25]]}, "notes_on_the_results": {"known_limit": "Where our DFT code holds a lanthanide's 4f shell in the core, it uses pslibrary's PAW files with an added f projector. That projector was set by agreement with VASP, so a repeat in VASP isn't wholly independent. "}, "run_times": ["melt and quench of 2 cells with the learned potential PET-MAD, 64 runs (164 atoms): 3,923 to 6,856 s each on 4 vCPUs (AMD EPYC).", "r²SCAN relaxation in VASP, 127 runs (164 atoms): 1,276 to 7,498 s each on 16 vCPUs (AMD EPYC, Intel Xeon).", "HSE06 single point in VASP, 4 runs (164 atoms): 1,474 to 2,266 s each on 16 vCPUs (AMD EPYC)."]}